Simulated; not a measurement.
{"film": "amorphous Sc₂O₃", "gas": "HF", "bond": "Sc–O", "reaction": "Sc–O + HF → Sc–F + H–O", "method": "Plane-wave PAW DFT in VASP 6.6.1, at Γ, in fixed periodic cells with one molecule and no spin. The learned potential PET-MAD, with D3(BJ), proposed paths from each bond's roomiest sides, chose the bonds that DFT repeats, and chose the optimiser's steps. r²SCAN+rVV10 converged every minimum and saddle on its own forces at 400 eV, and relaxed down both sides of each saddle. Vibrations, and the energies that an outcome or a doubt quotes, are also at those settings. The other energies are single points at those structures, at 600 eV and with harder PAW datasets for most non-metals, in r²SCAN+rVV10, r²SCAN, rev-vdW-DF2 and PBE0-D3(BJ), of which the last three may prefer other structures. The top and the products were also tried as a triplet and with opposed spins, in r²SCAN+rVV10.", "cells": "The film is modelled by 6 periodic cells, with no surface, which were chosen from 11 for a low energy and a wide gap. First the learned potential PET-MAD-S 1.6 quenched them from the melt at a median of about 300 K/ps, with springs to keep hot anions from pairing. r²SCAN, in an earlier build of our DFT code, then aged each by keeping whichever of over 100 local disturbances lowered it, and r²SCAN+rVV10 relaxed it to zero stress. This record uses 3 of them, with their atoms relaxed again in VASP.", "atoms_in_a_cell": {"O": 63, "Sc": 42}, "check_against_measurements": "These reactions missed our check against the literature, which is thin, and covers only H₂O and H₂ at Si–O, Ge–O, Si–Si and Si–N. With zero-point energies, r²SCAN+rVV10's lowest energies of reaction were 0.5 to 1.6 eV under four measured enthalpies, in silica, a sodium silicate and amorphous silicon, with one sign right. That mean error of 1.1 eV, or 530% of their size, misses both our first mark of 35% and the looser 0.3 eV that replaced it. Looking afterwards, we found each measured value between our lowest and typical ones, so these quickly made cells' most strained bonds are probably weaker than those that such measurements see. Only two of three measured orders were right, as H₂ came out harder to free from silicon than from its nitride. Two barriers met their mark of 25% on average, which says little: H₂'s release from silicon was 36% too high, and SiO₂'s typical barrier for H₂O matched a value that a model only extrapolates from the growth of cracks.", "known_errors": "In 14 such reactions of small molecules, all four functionals put the top too low against CCSD(T), by 0.16 to 0.23 eV on average (12 to 18%). So their agreement doesn't bound the error, and a rate may be 10³ to 10⁴ times too high at 25 °C, though tunnelling would raise the true one. Their energies of reaction were 0.03 to 0.05 eV off (4 to 8%). At 26 bonds in films, none of them a sulphide or selenide, our second DFT code agreed in r²SCAN+rVV10 to about 0.01 eV (1 to 2%). So did a 2×2×2 mesh, but for In₂O₃ and silicon's Si–Si, where it was 0.05 to 0.08 eV higher (3 to 13%). The search can miss the molecule's lowest pose near a bond, which leaves a barrier too low. The rest is by the learned potential. In a cell twice as wide, tops moved by 0.05 eV on average (3%) and products by 0.08 eV (13%), mostly down. The choice of random bonds leaves a typical value unsure by about 0.2 eV (11% of a top, and 27% of an energy of reaction), and a lowest value depends on these cells' few most strained bonds. The search is less sure in a film with a metal. In three of six such cases, twice the effort found a top or products 0.3 to 0.4 eV lower (about half the lowest values' mean size). It moved medians by up to 0.4 eV (45% of their mean size) for H₂O, and by up to 1.9 eV (160%) for HBr in Al₂O₃, so a large molecule's typical values in a dense film mean little.", "definitions": "The molecule H–Y splits across one of the film's bonds M–X, to give M–Y and X–H. Here M is Sc, X is O, and Y is the molecule's F. At a metal, Y usually ends among several cations, of which M is only one and needn't be the nearest, so a film's different bonds can give much the same products. Energies over the free gas include the strain of making room in a cell of fixed volume, which a surface would spare, and which can outweigh the bonds' own energies in a dense film or for a large molecule. The molecule reacts alone, inside the film. A second molecule, a surface, a charge or a radical can lower the barrier greatly. Other reactions, as where H goes to an atom that isn't bonded to M, weren't searched, and may be easier or end lower. These products too may lie lower once they have moved further apart. The top is the path's highest saddle, and the barrier counts from the lowest minimum found before it, which is usually the intact molecule near the bond or bound to M. Its way through the film to that minimum isn't included, and may be the slower step. The potential also proposed other forms of the molecule and of the products near the path's two ends, and the ways between those and the path weren't followed. The energy of reaction is that of the products' lowest form found. Where the film relaxed lower once the gas was taken away, energies count from that. Rates are for one bond, by harmonic transition-state theory, with no tunnelling or back reaction. Only the molecule, M, X and X's own H vibrate, none more softly than 60 cm⁻¹. A prefactor goes with the barrier as given, and so holds the zero-point term. The rate at 1 bar is the rate once there times the chance that a molecule is there, in equilibrium with an ideal gas, and free energies have each gas at 1 bar. The film needn't last at these temperatures.", "search": "The cells have 732 such bonds. The potential searched 24 at random, and 24 more whose tops or products were their cell's lowest in a quicker look at the rest. At the random ones it found the molecule falling apart once it was put there at 12, the molecule splitting at another bond first at 7 and products that didn't last at 5. Those counts aren't DFT's.", "summary_eV": {"the lowest top over the free gas": {"note": "Of the 6 bonds studied, the molecule falls apart with no barrier once it's put there at 5 and falls apart from a start with the bond already open at 1. The lowest start from which it falls apart lies about 0.4 eV under the free gas, in r²SCAN+rVV10. By the potential, the molecule splits at another bond first at 7 of 24 random bonds, so it may have easier ways to react."}, "the barrier at the bond with the lowest top": {"note": "Of the 6 bonds studied, the molecule falls apart with no barrier once it's put there at 5 and falls apart from a start with the bond already open at 1. By the potential, the molecule splits at another bond first at 7 of 24 random bonds, so it may have easier ways to react."}, "the lowest energy of reaction": {"r²SCAN+rVV10": -1.97, "r²SCAN": -1.76, "rev-vdW-DF2": -1.67, "PBE0-D3(BJ)": -1.85, "note": "M and X stay bonded."}, "a typical top over the free gas": {"note": "Of the 3 typical bonds studied, the molecule falls apart with no barrier once it's put there at 2 and falls apart from a start with the bond already open at 1."}, "a typical barrier": {"note": "None is given at a metal, where it would mostly measure dragging a bound molecule from another cation to a crowded bond."}, "a typical energy of reaction": {"r²SCAN+rVV10": -0.37, "r²SCAN": -0.17, "rev-vdW-DF2": -0.09, "PBE0-D3(BJ)": -0.23, "note": "It's over 3 bonds. The potential found a path of this reaction's own at only 12 of 24 random bonds. M and X stay bonded at 3 of them. A doubt at one of them: With the gas taken from the path's start, the film relaxes to a form 0.71 eV over its first, so energies over the bare film may be too high by as much."}}, "methods_agree_on": {"the sign of the lowest energy of reaction": true, "the sign of a typical energy of reaction": true, "the order of their energies of reaction": true}, "bonds": [{"cell": 1, "atoms_M_and_X": [83, 11], "chosen_for": "being typical", "outcome": "Once put beside the bond, the molecule falls apart with no barrier. It was let go from a structure that the potential had relaxed with the molecule held together, which is no minimum, and which r²SCAN+rVV10 at 400 eV puts about 1.5 eV over the free gas. The products' lowest form is 0.36 eV under the path's own end. M and X stay bonded in the products.", "over_the_free_gas_and_the_bare_film_eV": {"products": {"r²SCAN+rVV10": -0.82, "r²SCAN": -0.63, "rev-vdW-DF2": -0.5, "PBE0-D3(BJ)": -0.76}}, "r²SCAN+rVV10": {"zero-point_energies_to_add_eV": {"products": 0.12}, "bare_film": {"M's_neighbours_Å": "O 1.96, O 2.00, O 2.04, O 2.07, O 2.09", "X's_neighbours_Å": "Sc 2.04, Sc 2.12, Sc 2.18, Sc 2.40", "angles_at_X_from_M_degrees": [88, 89, 134], "distances_Å": {"M–X": 2.04}, "Bader_charges": {"M": 2.0, "X": -1.42}, "gap_at_Γ_eV": {"r²SCAN+rVV10": 4.28, "PBE0-D3(BJ)": 6.29}}, "products": {"distances_Å": {"M–X": 2.36, "M–Y": 2.08, "Y–H": 2.92, "X–H": 0.99}, "Bader_charges": {"M": 2.04, "X": -1.39, "Y": -0.82, "H": 0.65}, "Y's_neighbours_Å": "Sc 2.08, Sc 2.14, Sc 2.22, Sc 2.68", "other_bonds_changed": {"made": {"Sc–F(Y)": 2}, "parted": {"O(X)–Sc": 1}}, "gap_at_Γ_eV": {"r²SCAN+rVV10": 4.24, "PBE0-D3(BJ)": 6.26}}, "atoms_about_M_in_the_products_Å": "Sc(M) 0.00 0.00 0.00; O 1.53 0.82 -0.90; O -0.68 -0.65 -1.78; O -1.50 1.39 -0.24; F(Y) -0.54 -1.97 0.38; O 0.51 0.88 1.87; O(X) 1.58 -1.27 1.21; H(H) 1.55 -0.43 1.74; Sc 2.96 -0.79 -0.29; Sc -0.15 -2.62 -1.71; Sc -0.94 0.02 3.07; O -2.43 -1.08 1.84; Sc 1.02 -2.96 2.33; O 3.75 0.20 1.23; Sc -2.23 -3.08 1.09; O -1.42 -3.95 -0.69; O -0.68 -4.09 1.97; O 1.75 -4.19 0.73; O 2.76 0.27 4.02; O 2.54 -2.28 3.60; Sc 3.91 -0.93 2.93", "rates": {"25 °C": {"free_energy_of_reaction_eV": -0.27}, "400 °C": {"free_energy_of_reaction_eV": 0.33}, "900 °C": {"free_energy_of_reaction_eV": 1.11}}}}, {"cell": 2, "atoms_M_and_X": [105, 38], "chosen_for": "being typical", "outcome": "Once put beside the bond, the molecule falls apart with no barrier. It was let go from a structure that the potential had relaxed with the molecule held together, which is no minimum, and which r²SCAN+rVV10 at 400 eV puts about 1.2 eV over the free gas. M and X stay bonded in the products.", "over_the_free_gas_and_the_bare_film_eV": {"products": {"r²SCAN+rVV10": -0.2, "r²SCAN": 0.02, "rev-vdW-DF2": 0.06, "PBE0-D3(BJ)": -0.01}}, "r²SCAN+rVV10": {"zero-point_energies_to_add_eV": {"products": 0.08}, "bare_film": {"M's_neighbours_Å": "O 2.03, O 2.07, O 2.07, O 2.08, O 2.22, O 2.26", "X's_neighbours_Å": "Sc 1.95, Sc 2.03, Sc 2.27, Sc 2.35", "angles_at_X_from_M_degrees": [92, 98, 119], "distances_Å": {"M–X": 2.03}, "Bader_charges": {"M": 2.07, "X": -1.37}, "gap_at_Γ_eV": {"r²SCAN+rVV10": 4.4, "PBE0-D3(BJ)": 6.41}}, "products": {"distances_Å": {"M–X": 2.11, "M–Y": 2.41, "Y–H": 2.56, "X–H": 1.05}, "Bader_charges": {"M": 2.08, "X": -1.39, "Y": -0.82, "H": 0.64}, "Y's_neighbours_Å": "Sc 2.22, Sc 2.31, Sc 2.40, Sc 2.41", "other_bonds_changed": {"made": {"O–Sc": 7, "Sc–F(Y)": 3}, "parted": {"O–Sc": 5, "O(X)–Sc": 1}}, "gap_at_Γ_eV": {"r²SCAN+rVV10": 3.98, "PBE0-D3(BJ)": 5.99}}, "atoms_about_M_in_the_products_Å": "Sc(M) 0.00 0.00 0.00; O -1.13 1.67 0.25; O 1.62 -0.76 0.99; O 1.05 -0.91 -1.59; O(X) -1.38 -1.03 1.22; O 1.53 1.48 -0.38; O -1.54 -0.43 -1.47; F(Y) 0.32 1.14 2.11; H(H) -1.41 -0.75 2.23; Sc -2.91 0.66 0.94; Sc 0.64 3.05 0.70; Sc 2.97 0.82 0.96; Sc -1.56 -3.03 0.91; O 2.34 2.53 1.77; O -1.86 -0.19 3.43; Sc -1.35 1.86 3.38; O -0.53 3.54 2.51; Sc 1.91 1.76 3.66; O 0.24 1.09 4.53; Sc -0.60 -0.97 4.84; O -3.35 -2.98 2.40; Sc -3.55 -1.41 3.87", "rates": {"25 °C": {"free_energy_of_reaction_eV": 0.31}, "400 °C": {"free_energy_of_reaction_eV": 0.91}, "900 °C": {"free_energy_of_reaction_eV": 1.7}}}, "doubts": ["Some of these results are doubtful; see the notes after them."], "notes_on_the_results": {"doubts": ["With the gas taken from the path's start, the film relaxes to a form 0.71 eV over its first, so energies over the bare film may be too high by as much."]}}, {"cell": 3, "atoms_M_and_X": [74, 50], "chosen_for": "a low top", "outcome": "Once put beside the bond, the molecule falls apart with no barrier. It was let go from a structure that the potential had relaxed with the molecule held together, which is no minimum, and which r²SCAN+rVV10 at 400 eV puts about 0.4 eV under the free gas. The products' lowest form is 0.07 eV under the path's own end. M and X stay bonded in the products.", "over_the_free_gas_and_the_bare_film_eV": {"products": {"r²SCAN+rVV10": -1.31, "r²SCAN": -1.1, "rev-vdW-DF2": -1.04, "PBE0-D3(BJ)": -1.12}}, "r²SCAN+rVV10": {"zero-point_energies_to_add_eV": {"products": 0.09}, "bare_film": {"M's_neighbours_Å": "O 2.01, O 2.04, O 2.17, O 2.18, O 2.22, O 2.37, O 2.68", "X's_neighbours_Å": "Sc 2.09, Sc 2.10, Sc 2.11, Sc 2.18", "angles_at_X_from_M_degrees": [98, 104, 143], "distances_Å": {"M–X": 2.18}, "Bader_charges": {"M": 2.09, "X": -1.37}, "gap_at_Γ_eV": {"r²SCAN+rVV10": 3.95, "PBE0-D3(BJ)": 5.94}}, "products": {"distances_Å": {"M–X": 2.48, "M–Y": 2.26, "Y–H": 2.3, "X–H": 1.03}, "Bader_charges": {"M": 2.1, "X": -1.39, "Y": -0.83, "H": 0.62}, "Y's_neighbours_Å": "Sc 2.13, Sc 2.26, Sc 2.60", "other_bonds_changed": {"made": {"Sc–F(Y)": 1}, "parted": {"O–Sc": 1}}, "gap_at_Γ_eV": {"r²SCAN+rVV10": 3.95, "PBE0-D3(BJ)": 5.95}}, "atoms_about_M_in_the_products_Å": "Sc(M) 0.00 0.00 0.00; O -1.45 0.37 1.42; O -0.64 -1.11 -1.63; O 1.37 -0.02 1.58; H(H) -0.73 1.65 1.15; O 0.94 1.26 -1.51; O -0.13 -2.10 0.79; F(Y) -1.64 1.25 -0.92; O(X) 0.01 2.31 0.90; O 2.07 -1.11 -0.87; Sc 0.67 -2.68 -0.98; Sc -0.31 0.50 -3.02; Sc -3.19 1.06 0.53; Sc 1.48 2.00 2.42; Sc 0.93 3.26 -0.90; Sc -1.57 0.30 3.41; O -3.95 -0.59 -0.38; O 0.18 1.25 3.88; O -2.73 2.95 1.37; O -1.93 1.69 -3.50; Sc -1.04 3.99 1.75; O 2.41 3.96 0.20; O -0.14 4.77 0.05; O -4.34 2.01 -1.00; O 0.83 4.12 2.75", "rates": {"25 °C": {"free_energy_of_reaction_eV": -0.81}, "400 °C": {"free_energy_of_reaction_eV": -0.22}, "900 °C": {"free_energy_of_reaction_eV": 0.54}}}}, {"cell": 3, "atoms_M_and_X": [79, 40], "chosen_for": "a low top", "outcome": "Once put beside the bond, the molecule falls apart with no barrier. It was let go from a structure that the potential had relaxed with the molecule held together, which is no minimum, and which r²SCAN+rVV10 at 400 eV puts about 0.4 eV under the free gas. M and X stay bonded in the products.", "over_the_free_gas_and_the_bare_film_eV": {"products": {"r²SCAN+rVV10": -1.8, "r²SCAN": -1.6, "rev-vdW-DF2": -1.49, "PBE0-D3(BJ)": -1.7}}, "r²SCAN+rVV10": {"zero-point_energies_to_add_eV": {"products": 0.09}, "bare_film": {"M's_neighbours_Å": "O 2.06, O 2.12, O 2.13, O 2.14, O 2.17, O 2.17", "X's_neighbours_Å": "Sc 2.06, Sc 2.08, Sc 2.10, Sc 2.67", "angles_at_X_from_M_degrees": [98, 103, 145], "distances_Å": {"M–X": 2.06}, "Bader_charges": {"M": 2.1, "X": -1.38}, "gap_at_Γ_eV": {"r²SCAN+rVV10": 3.95, "PBE0-D3(BJ)": 5.94}}, "products": {"distances_Å": {"M–X": 2.16, "M–Y": 2.54, "Y–H": 3.16, "X–H": 0.98}, "Bader_charges": {"M": 2.11, "X": -1.34, "Y": -0.83, "H": 0.59}, "Y's_neighbours_Å": "Sc 2.13, Sc 2.23, Sc 2.54", "other_bonds_changed": {"made": {"Sc–F(Y)": 2}}, "gap_at_Γ_eV": {"r²SCAN+rVV10": 3.92, "PBE0-D3(BJ)": 5.94}}, "atoms_about_M_in_the_products_Å": "Sc(M) 0.00 0.00 0.00; O 0.85 1.00 -1.53; O -0.07 1.36 1.65; O -1.76 1.07 -0.57; O(X) -0.12 -1.46 1.59; O 1.43 -1.50 -0.64; O -1.30 -1.65 -0.80; H(H) 0.64 -1.93 1.19; F(Y) 2.25 0.78 0.89; Sc -1.72 -2.99 0.88; Sc 1.57 2.52 2.10; Sc 3.06 -2.71 -0.28; Sc -0.20 -2.09 3.63; Sc 4.05 0.18 1.86; O -0.90 -3.70 2.55; O 3.24 1.81 3.04; O 2.48 -4.07 1.27; O 4.70 1.77 0.26", "rates": {"25 °C": {"free_energy_of_reaction_eV": -1.29}, "400 °C": {"free_energy_of_reaction_eV": -0.74}, "900 °C": {"free_energy_of_reaction_eV": -0.03}}}}, {"cell": 3, "atoms_M_and_X": [81, 36], "chosen_for": "being typical", "outcome": "With the bond already open, the molecule falls apart. It was let go from a structure that the potential had relaxed with the molecule held together, which is no minimum, and which r²SCAN+rVV10 at 400 eV puts about 1.4 eV over the free gas. M and X stay bonded in the products.", "over_the_free_gas_and_the_bare_film_eV": {"products": {"r²SCAN+rVV10": -0.09, "r²SCAN": 0.11, "rev-vdW-DF2": 0.17, "PBE0-D3(BJ)": 0.09}}, "r²SCAN+rVV10": {"zero-point_energies_to_add_eV": {"products": 0.12}, "bare_film": {"M's_neighbours_Å": "O 2.00, O 2.04, O 2.17, O 2.20, O 2.24, O 2.45, O 2.47", "X's_neighbours_Å": "Sc 2.13, Sc 2.15, Sc 2.20, Sc 2.33, Sc 2.45", "angles_at_X_from_M_degrees": [89, 89, 92, 155], "distances_Å": {"M–X": 2.45}, "Bader_charges": {"M": 2.07, "X": -1.4}, "gap_at_Γ_eV": {"r²SCAN+rVV10": 3.95, "PBE0-D3(BJ)": 5.94}}, "products": {"distances_Å": {"M–X": 2.81, "M–Y": 2.34, "Y–H": 1.64, "X–H": 0.98}, "Bader_charges": {"M": 2.06, "X": -1.39, "Y": -0.85, "H": 0.62}, "Y's_neighbours_Å": "Sc 2.34, Sc 2.37, Sc 2.45, Sc 2.46", "other_bonds_changed": {"made": {"O–Sc": 4, "Sc–F(Y)": 3}, "parted": {"O–Sc": 3, "O–Sc(M)": 1}}, "gap_at_Γ_eV": {"r²SCAN+rVV10": 3.9, "PBE0-D3(BJ)": 5.88}}, "atoms_about_M_in_the_products_Å": "Sc(M) 0.00 0.00 0.00; O -0.83 -1.76 -0.53; O -1.63 1.19 -0.18; O 1.90 0.49 0.69; O -1.09 -0.64 1.74; O 0.66 1.91 -1.19; F(Y) 1.37 -0.69 -1.77; H(H) -0.05 -0.19 -2.42; O(X) -1.00 -0.11 -2.62; O 1.53 -1.98 1.43; Sc 2.70 1.30 -1.19; Sc -2.92 0.53 -1.76; Sc -0.69 -2.41 -2.53; Sc -0.37 2.03 -2.91; O 1.01 -3.37 -1.49; Sc 2.79 -2.68 -1.96; O -2.39 2.06 -3.16; O 0.64 1.01 -4.32; O 3.59 -0.05 -2.68; O 0.39 -1.74 -4.19; Sc 2.13 -0.58 -4.02; O -2.34 -2.03 -3.74; Sc -0.98 -0.50 -4.89", "rates": {"25 °C": {"free_energy_of_reaction_eV": 0.45}, "400 °C": {"free_energy_of_reaction_eV": 1.03}, "900 °C": {"free_energy_of_reaction_eV": 1.79}}}}, {"cell": 3, "atoms_M_and_X": [86, 50], "chosen_for": "low products", "outcome": "Once put beside the bond, the molecule falls apart with no barrier. It was let go from a structure that the potential had relaxed with the molecule held together, which is no minimum, and which r²SCAN+rVV10 at 400 eV puts about 0.4 eV under the free gas. M and X stay bonded in the products.", "over_the_free_gas_and_the_bare_film_eV": {"products": {"r²SCAN+rVV10": -1.97, "r²SCAN": -1.76, "rev-vdW-DF2": -1.67, "PBE0-D3(BJ)": -1.85}}, "r²SCAN+rVV10": {"zero-point_energies_to_add_eV": {"products": 0.07}, "bare_film": {"M's_neighbours_Å": "O 2.00, O 2.06, O 2.08, O 2.11, O 2.27, O 2.30", "X's_neighbours_Å": "Sc 2.09, Sc 2.10, Sc 2.11, Sc 2.18", "angles_at_X_from_M_degrees": [101, 104, 113], "distances_Å": {"M–X": 2.11}, "Bader_charges": {"M": 2.05, "X": -1.37}, "gap_at_Γ_eV": {"r²SCAN+rVV10": 3.95, "PBE0-D3(BJ)": 5.94}}, "products": {"distances_Å": {"M–X": 2.23, "M–Y": 2.08, "Y–H": 3.53, "X–H": 1.04}, "Bader_charges": {"M": 2.11, "X": -1.4, "Y": -0.82, "H": 0.62}, "Y's_neighbours_Å": "Sc 2.08, Sc 2.23, Sc 2.60", "other_bonds_changed": {"made": {"Sc–F(Y)": 1}}, "gap_at_Γ_eV": {"r²SCAN+rVV10": 4.0, "PBE0-D3(BJ)": 6.02}}, "atoms_about_M_in_the_products_Å": "Sc(M) 0.00 0.00 0.00; O 1.57 0.64 1.17; F(Y) -1.84 0.49 -0.84; O 0.00 -2.05 -0.51; O -0.81 1.65 1.22; O(X) -0.85 -0.95 1.83; O 0.60 1.53 -1.54; O 2.05 -0.38 -1.09; Sc 2.30 1.86 -0.42; H(H) -1.62 -1.62 1.98; Sc -1.87 0.70 2.76; Sc -2.51 2.31 0.26; Sc -0.73 -3.37 1.01; Sc 0.64 -1.29 3.39; O 0.00 0.79 3.78; O -2.69 -1.69 -2.45; O 0.56 -3.34 2.59; O -3.55 -0.37 2.41; O -4.14 1.20 -0.18; O -2.37 -2.87 2.18; Sc -4.15 -0.31 -1.71; O -3.26 0.84 -3.24; Sc -4.29 -2.24 1.67; Sc -2.43 -3.01 4.29", "rates": {"25 °C": {"free_energy_of_reaction_eV": -1.48}, "400 °C": {"free_energy_of_reaction_eV": -0.91}, "900 °C": {"free_energy_of_reaction_eV": -0.17}}}}], "run_times": ["r²SCAN+rVV10 relaxation of the film alone, in VASP, 3 runs (105 atoms): 303 to 406 s each on 16 vCPUs (AMD EPYC).", "a search for the reaction's paths with the learned potential PET-MAD and D3(BJ), 3 runs (107 atoms): 7,143 to 7,671 s each on 8 vCPUs (AMD EPYC, Intel Xeon).", "r²SCAN+rVV10 search for the saddle and its two sides, in VASP, with the learned potential PET-MAD choosing the steps, 6 runs (107 atoms): 982 to 1,993 s each on 16 vCPUs (AMD EPYC, Intel Xeon).", "r²SCAN+rVV10 relaxation of the products, in VASP, with the learned potential PET-MAD choosing the steps, 6 runs (107 atoms): 282 to 868 s each on 16 vCPUs (AMD EPYC, Intel Xeon).", "single points in r²SCAN+rVV10, then rev-vdW-DF2, then r²SCAN, then PBE0-D3(BJ), in VASP, 10 runs (2 to 107 atoms): 238 to 7,570 s each on 16 vCPUs (AMD EPYC, Intel Xeon).", "r²SCAN+rVV10 vibrations of the reacting atoms, by finite differences, in VASP, 12 runs (105 to 107 atoms): 988 to 3,120 s each on 16 vCPUs (AMD EPYC, Intel Xeon).", "r²SCAN+rVV10 single points with no spin, opposed spins and as a triplet, in VASP, 6 runs (107 atoms): 708 to 1,298 s each on 16 vCPUs (AMD EPYC, Intel Xeon).", "r²SCAN+rVV10 relaxation of the film once the gas is taken out, in VASP, with the learned potential PET-MAD choosing the steps, 6 runs (105 atoms): 451 to 6,072 s each on 16 vCPUs (AMD EPYC, Intel Xeon).", "r²SCAN+rVV10 relaxation and vibrations of the free gas, in VASP (2 atoms): 341 s on 16 vCPUs (Intel Xeon)."]}